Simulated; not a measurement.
{"formula": "YFeO3", "space_group": "Pnma", "property": "relaxed structure and ground state", "method": {"name": "HSEsol", "program": "dft", "in_general": "The crystal is relaxed with density functional theory in a plane-wave PAW code, using HSEsol, a hybrid of PBEsol with a quarter of exact exchange at short range, with spin. DFT starts from a learned potential's guess (PET-MAD or PET-OMat) where that lies near the starting structure, and from the starting structure too where the guess goes far. A few collinear magnetic orders are tried wherever a moment survives, and the relaxation keeps the starting symmetry unless such an order lowers it. All this is at 0 K, for perfectly ordered crystals, without zero-point energy, spin–orbit coupling, a Hubbard U or long-range dispersion forces. Here r²SCAN relaxes each crystal first and searches its magnetic orders. HSEsol then relaxes it again on a coarser k-mesh, and its energy is corrected to the usual mesh by the change that r²SCAN shows between the two. In HSE06, where we tested it, that leaves an error of about 2 meV per atom in an insulator, and up to 20 in a metal. Where both functionals give a crystal no moments and a gap of over 0.15 eV, and r²SCAN shows that the coarser mesh displaces its structure, that is corrected in the same way.", "caveats": ["HSEsol keeps HSE06's screening length, which HSE06's authors chose partly by its agreement with 13 solids' measured band gaps, and this crystal may have been among them."]}, "structure": {"cell": {"a": 5.545, "b": 7.537, "c": 5.23}, "sites": [["Y", "4c", 0.0693, 0.25, 0.481], ["Fe", "4a", 0, 0, 0], ["O", "4c", 0.4598, 0.25, 0.6116], ["O", "8d", 0.1958, 0.5574, 0.6931]], "relaxed_in": "HSEsol", "starting_structure": "a measured one from the Crystallography Open Database", "before_relaxation": {"space_group": "Pnma", "cell": {"a": 5.588, "b": 7.595, "c": 5.274}, "sites": [["Y", "4c", 0.0685, 0.25, 0.4821], ["Fe", "4a", 0, 0, 0], ["O", "4c", 0.4603, 0.25, 0.6104], ["O", "8d", 0.1954, 0.5567, 0.6922]]}}, "values": {"volume_Å3_per_atom": 10.93, "density_g_per_cm3": 5.86, "formation_energy_eV_per_atom": -2.846, "band_gap_eV": 3.53, "least_direct_gap_eV": 3.53, "magnetic_order": "antiferromagnetic", "net_spin_moment_μB_per_formula_unit": 0.0, "largest_atomic_spin_moment_μB": 3.95}, "measured": ["Measured at an unlisted temperature: a = 5.588 Å, b = 7.595 Å and c = 5.274 Å (Acta Crystallographica B, 1995; COD 2101386). The relaxed volume is 2.4% smaller. In the measured cell, the relaxed fractional coordinates put every atom within 0.01 Å of its measured place."], "notes_on_the_results": {"notes": ["Relaxed YFeO₃: space group Pnma, 20 atoms in the primitive cell, 10.93 Å³ per atom, 5.86 g/cm³", "Neighbours: Y has 8 O at 2.22 to 2.66 Å [1 more O at 3.16 Å]. Fe has 6 O (4 at 1.99 and 2 at 2.01 Å) [FeO₆ octahedron]. O1 has 2 Fe at 1.99 Å (143° apart) and 2 Y at 2.22 and 2.27 Å. O2 has 2 Fe at 1.99 and 2.01 Å (145° apart) and 3 Y (1 at 2.26, 1 at 2.46 and 1 at 2.66 Å). The shortest Y–Fe distance is 3.04 Å, Y–Y 3.68 Å and Fe–Fe 3.77 Å.", "Formation energy: −2.846 eV per atom, from hcp Y (space group P6_3/mmc, ferromagnetic in the lowest state that our search found in HSEsol, unlike the real metal), ferromagnetic bcc Fe (space group Im-3m) and O₂ molecules.", "Magnetism: antiferromagnetic, with no net moment. Spins are opposed in all of the Fe–Fe pairs at 3.77 Å and in all at 3.81 Å. The spins form alternating (110) layers, 2.2 Å apart. The pairs that O bridges at over 140° are Fe–O–Fe at 3.77 Å (143°) and 3.81 Å (145°), all opposed. The moments within atomic spheres, whose radii are about 0.4 of each atom's shortest bond and so grow with it, are Fe ±3.95 μB. r²SCAN searched the magnetic orders from 18 collinear starts, and its best with opposed spins was then relaxed in HSEsol, as were parallel spins. In HSEsol it lies 203 meV per Fe below them. In r²SCAN itself, the best order with opposed spins lies 279 meV per Fe below parallel spins.", "r²SCAN had relaxed the crystal to 11.21 Å³ per atom.", "Band gap (HSEsol): 3.53 eV, direct, at the zone-boundary point k = (0, 0.5, 0.5). On this structure r²SCAN's gap is 1.61 eV, and direct. Here k is in the reciprocal axes of the conventional cell."]}, "run_times": {"this_calculation": ["r²SCAN single point, 7 runs (20 atoms): from 6 s (72 k-points, light settings) to 44 s (64 k-points, spin-polarised, light settings) on 4 vCPUs, summing to 2.3 min.", "r²SCAN single point, 22 runs (spin-polarised): from 9 s (20 atoms, 72 k-points, light settings) to 51 s (20 atoms, 200 k-points) on 16 vCPUs, summing to 8.2 min.", "r²SCAN relaxation, 2 runs (20 atoms, spin-polarised): 42 s (36 k-points, 8 steps) and 63 s (90 k-points, 7 steps) on 16 vCPUs (AMD EPYC).", "HSEsol single point, 4 runs (20 atoms, 24 k-points, spin-polarised): 1.9 to 2.9 min each on 16 vCPUs, summing to 9.7 min.", "PBEsol+U single point, 2 runs (20 atoms, 18 k-points, spin-polarised): 7 s each on 4 vCPUs (AMD EPYC).", "HSEsol relaxation, 2 runs (20 atoms, 24 k-points, spin-polarised): 4.7 min (6 steps) and 7.4 min (5 steps) on 16 vCPUs.", "r²SCAN single point with band energies, 2 runs (20 atoms, 200 k-points, spin-polarised): 18 s (bands at 20 k-points) and 31 s (bands at 101 k-points) on 16 vCPUs (AMD EPYC).", "HSEsol single point with band energies (20 atoms, 32 k-points, bands at 1 k-point, spin-polarised): 2.0 min on 16 vCPUs (AMD EPYC).", "Together these used 9.4 vCPU-hours."]}}